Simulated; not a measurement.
{"formula": "Na3Y3(BO3)4", "space_group": "P6_3mc", "property": "large polarons", "method": {"name": "r²SCAN, by Fröhlich's model and Feynman's solution of it, from the band masses, the Born charges and the vibrations at Γ", "program": "dft", "known_error": "In our tests on six simple semiconductors and halides, the electrons' coupling lay within 20% of the value that follows from measurements in five (listed by Devreese, arXiv:cond-mat/0004497) and was half of it in CuCl (whose measured phonon we took from memory), and holes, edges of d or f bands and compounds of Pb, Bi or Po weren't tested."}, "notes": ["Masses are in electron masses, at the polar phonons' energy from each band edge, and α is the Fröhlich coupling. The model leaves out short-range forces, which can trap a carrier whatever its α.", "The remaining notes are on the crystal's structure and ground state.", "The gap in r²SCAN is typically 20 to 30% too narrow, by our tests."], "caution": "Some of these results are doubtful; see the notes after them.", "structure": {"cell": {"a": 10.187, "c": 6.68}, "sites": [["Na", "6c", 0.1774, 0.8226, 0], ["Y", "6c", 0.4768, 0.5232, 0.3114], ["B", "2b", "1/3", "2/3", 0.9837], ["B", "6c", 0.2018, 0.7982, 0.5319], ["O", "6c", 0.2295, 0.7705, 0.3381], ["O", "6c", 0.4117, 0.5883, 0.986], ["O", "12d", 0.0696, 0.3796, 0.6184]], "relaxed_in": "r²SCAN", "starting_structure": "a measured one from the Crystallography Open Database"}, "values": {"electron_frohlich_coupling": 3.66, "electron_polaron_binding_meV": 232, "electron_polaron_mass_m_e": 1.8, "hole_frohlich_coupling": 6.09, "hole_polaron_binding_meV": null, "hole_polaron_mass_m_e": null, "mean_longitudinal_polar_phonon_meV": 60}, "ground_state": {"method": "r²SCAN", "program": "dft", "energy_above_hull_meV_per_atom": 12, "magnetic_order": "none"}, "notes_on_the_results": {"notes": ["ε∞ is 2.62 and ε₀ is 8.45, and 1/ε∞ − 1/ε₀, as a mean over directions, is 0.261. The longitudinal polar modes that screen most lie between 28 and 173 meV. One mean stands for them only roughly.", "Electrons, at Γ: the conductivity mass is 0.79, and α uses ⟨√m⟩² = 0.79. Summed over the polar modes, α is 3.66, and with a mean phonon of 60 meV the length √(ħ/2mω) is 9.0 Å. The polaron is bound by 232 meV, and its mass is 1.8.", "Holes, at Γ: the conductivity mass is 2.0, and α uses ⟨√m⟩² = 2.1. Summed over the polar modes, α is 6.09, and with a mean phonon of 60 meV the length √(ħ/2mω) is 5.5 Å. The polaron is bound by 407 meV, and its mass is 17. The polaron's binding and mass count as no value, since so strongly coupled a carrier may well trap itself and hop, which a large polaron's model doesn't describe."]}, "run_times": {"this_property": ["r²SCAN DFPT Γ-point phonons, permittivity and Born charges with their ground state (44 atoms, 36 k-points, further k-points of its own for the field's response): 6.4 min on 16 vCPUs (Intel Xeon).", "r²SCAN single point with band energies (44 atoms, 36 k-points, bands at 42 k-points): 62 s on 16 vCPUs (Intel Xeon).", "Together these used 2.0 vCPU-hours."]}}